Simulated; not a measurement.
{"formula": "Sr2NiTeO6", "space_group": "Fm-3m", "property": "infrared spectrum", "method": {"name": "r²SCAN+U (U = 2.4 eV on Ni), from the harmonic vibrations at Γ and the Born charges, with those charges from Berry phases, and with the electronic permittivity in HSE06", "program": "dft", "known_error": "In our tests of r²SCAN on 200 measured infrared and Raman lines of 41 crystals, half of the frequencies were within 1.6% and nine in ten within 7%, soft ones worst, but no intensity was compared with a measurement; none of those tests was on a magnet."}, "notes": ["In our tests HSE06's electronic permittivity was 5% below the measured one in MnO, and 7 to 25% below PBEsol+U's in four oxides.", "By symmetry, the optical modes are A1g + Eg + 2T2g, seen in Raman spectra alone; 4T1u, seen in infrared spectra alone; and T1g + T2u, seen in neither.", "Only a few kinds of bond are examined in naming a mode's motion, so it may also stretch others.", "The magnetic order has less symmetry than the atoms, and the modes are averaged over its domains, so any splitting that it causes is left out.", "The lines are at their harmonic, transverse frequencies, and a negative one is imaginary. Stability away from Γ wasn't calculated. Intensities are areas, averaged over directions and for a mole of the formula as it's written. A relative one has the largest as 100, and is null where symmetry forbids the line. Only the main shares of the kinetic energy are given.", "The values leave out spin–orbit coupling.", "The remaining notes are on the crystal's structure and ground state.", "In our tests on oxides of divalent Mn or Ni, the gap in r²SCAN with a U was mostly too narrow, by up to 1.8 eV.", "r²SCAN+U can choose the wrong magnetic order, or give one to a crystal that really has none."], "caution": "Some of these results are doubtful; see the notes after them.", "values": {"infrared_active_lines": 4, "strongest_line_cm-1": null, "as_calculated_for_the_unstable_structure": {"strongest_line_cm-1": 688, "its_intensity_km_per_mol": 2927, "total_intensity_km_per_mol": 6584, "highest_polar_longitudinal_frequency_cm-1": 783, "lines": [{"frequency_cm-1": -130, "symmetry": "T1g", "relative_intensity": null, "raman_active": false, "kinetic_energy": "O 100%"}, {"frequency_cm-1": 125, "symmetry": "T2g", "relative_intensity": null, "raman_active": true, "kinetic_energy": "Sr 99%"}, {"frequency_cm-1": 125, "symmetry": "T1u", "relative_intensity": 37, "raman_active": false, "kinetic_energy": "Sr 61%, O 20%, Te 15%"}, {"frequency_cm-1": 237, "symmetry": "T1u", "relative_intensity": 44, "raman_active": false, "kinetic_energy": "Ni 73%, O 25%"}, {"frequency_cm-1": 238, "symmetry": "T2u", "relative_intensity": null, "raman_active": false, "kinetic_energy": "O 100%"}, {"frequency_cm-1": 355, "symmetry": "T1u", "relative_intensity": 44, "raman_active": false, "kinetic_energy": "Te 47%, O 43%"}, {"frequency_cm-1": 394, "symmetry": "T2g", "relative_intensity": null, "raman_active": true, "kinetic_energy": "O 99%"}, {"frequency_cm-1": 612, "symmetry": "Eg", "relative_intensity": null, "raman_active": true, "kinetic_energy": "O 100%", "motion": "stretches Te–O and Ni–O"}, {"frequency_cm-1": 688, "symmetry": "T1u", "relative_intensity": 100, "raman_active": false, "kinetic_energy": "O 91%", "motion": "stretches Te–O and Ni–O"}, {"frequency_cm-1": 779, "symmetry": "A1g", "relative_intensity": null, "raman_active": true, "kinetic_energy": "O 100%", "motion": "stretches Te–O and Ni–O"}]}}, "structure": {"cell": {"a": 7.917}, "sites": [["Sr", "8c", 0.25, 0.25, 0.25], ["Ni", "4a", 0, 0, 0], ["Te", "4b", 0.5, 0.5, 0.5], ["O", "24e", 0.2583, 0, 0]], "relaxed_in": "r²SCAN+U (U = 2.4 eV on Ni)", "starting_structure": "a calculated one from the Materials Project"}, "ground_state": {"method": "r²SCAN+U", "program": "dft", "energy_above_hull_meV_per_atom": 10, "magnetic_order": "antiferromagnetic"}, "notes_on_the_results": {"notes": ["No line or strength counts as a value, since the structure is unstable.", "The Born charges, as means over directions and each element's atoms, are 2.57 for Sr, 2.47 for Ni, 5.02 for Te and −2.10 for O. A line's dipole needn't follow from the mean Born charges, since their principal values run from −2.97 to −1.67 for O. A flat surface's strongest phonon polariton, at which the permittivity is −1, lies at 760 cm⁻¹.", "An imaginary frequency means that in r²SCAN+U the crystal would distort along that vibration. Moving the atoms along the vibration at 130i cm⁻¹ would lower the space group to I4/m, R-3 or C2/m, or further, depending on how its components are combined.", "The remaining notes are on the crystal's structure and ground state.", "The crystal lies 10 meV per atom above another structure of this formula, one from the Materials Project in space group C2/m."]}, "run_times": {"this_property": ["r²SCAN+U finite-difference Γ-point phonons with their ground state (20 atoms, 64 k-points, spin-polarised): 7.8 min on 16 vCPUs (AMD EPYC).", "r²SCAN+U single point with Berry-phase polarisation, 5 runs (20 atoms, 100 k-points, spin-polarised): 1.7 to 2.3 min each on 4 vCPUs (AMD EPYC), summing to 11 min.", "r²SCAN+U single point with Berry-phase polarisation, 8 runs (20 atoms, 100 k-points, spin-polarised): 54 s to 1.9 min each on 16 vCPUs (AMD EPYC), summing to 9.8 min.", "HSE06 single point (20 atoms, 36 k-points, spin-polarised): 24 s on 16 vCPUs (AMD EPYC).", "HSE06 DFPT permittivity and Born charges with their ground state (20 atoms, 36 k-points, spin-polarised): 12 min on 32 vCPUs (AMD EPYC).", "Together these used 12 vCPU-hours."]}}